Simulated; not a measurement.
{"formula": "CsCdCl3", "space_group": "P6_3/mmc", "property": "effective masses", "method": {"name": "r²SCAN+rVV10 without spin–orbit coupling or phonons, as the bare bands' conductivity masses, averaged over each edge's carriers at 300 K", "program": "The DFT code and BoltzTraP2 26.3.1", "known_error": "In our tests against HSE06 with spin–orbit coupling, r²SCAN's mean masses were 8% off for the electrons of 12 semiconductors and 13% off for the holes of nine, which were mostly too light."}, "notes": ["A carrier's mass is the harmonic mean over directions.", "The distance to the next band is the least at one k-point, among the states within 0.1 eV of the edge.", "Spin–orbit coupling splits a degenerate valence top, and can make the holes' density-of-states mass lighter.", "The remaining notes are on the crystal's structure and ground state.", "The gap of a halide in r²SCAN+rVV10 is typically 25 to 35% too narrow, by our tests."], "structure": {"cell": {"a": 7.378, "c": 18.387}, "sites": [["Cs", "2b", 0, 0, 0.25], ["Cs", "4f", "1/3", "2/3", 0.0858], ["Cd", "2a", 0, 0, 0], ["Cd", "4f", "1/3", "2/3", 0.6613], ["Cl", "6h", 0.5039, 0.0078, 0.25], ["Cl", "12k", 0.1659, 0.3318, 0.582]], "relaxed_in": "r²SCAN+rVV10", "starting_structure": "a measured one from the Crystallography Open Database"}, "values": {"electron_mass_mₑ": 0.42, "electron_masses_by_direction_mₑ": {"in the ab plane": 0.32, "along c": 1.2}, "electron_density_of_states_mass_mₑ": 0.47, "effective_density_of_conduction_states_at_300_K_per_cm3": 8.1e+18, "conduction_bottom_at": "Γ", "distance_to_the_next_conduction_band_eV": 0.0, "hole_mass_mₑ": 1.8, "hole_masses_by_direction_mₑ": {"in the ab plane": 1.5, "along c": 3.1}, "hole_density_of_states_mass_mₑ": 7.5, "effective_density_of_valence_states_at_300_K_per_cm3": 5.2e+20, "valence_top_at": "Γ", "distance_to_the_next_valence_band_eV": 0.0}, "ground_state": {"method": "r²SCAN+rVV10", "program": "dft", "energy_above_hull_meV_per_atom": 0, "magnetic_order": "none"}, "notes_on_the_results": {"notes": ["Two bands meet at the valence top, to within 5 meV."]}, "run_times": {"this_property": ["r²SCAN+rVV10 single point with band energies, 5 runs (30 atoms, 18 k-points): from 14 s (bands at 14 k-points) to 1.7 min (bands at 320 k-points) on 16 vCPUs (AMD EPYC), summing to 4.9 min.", "BoltzTraP2, band interpolation and Boltzmann transport (30 atoms, 17 bands, 223 irreducible k-points): 6 s on 4 vCPUs (Intel Xeon).", "Together these used 79 vCPU-minutes."]}}